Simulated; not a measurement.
{"formula": "Cu3PSe4", "space_group": "Pmn2_1", "property": "point defect", "of": {"defect": "Cr on Cu's site", "site": ["Cu", "2a", 0, 0.1539, 0]}, "method": {"name": "r²SCAN supercell at one k-point, searched from several starting structures in PBEsol, corrected for its size, and set against HSE06's band edges", "program": "VASP 6.6.1, with our DFT code for the band edges and the permittivity, and pydefect 0.10.1 for the correction", "known_error": "Twenty-nine levels of Ti to Cu, nearly all in tetrahedral semiconductors, were 0.2 eV from measured ones on average, but both in gaps of over 3.5 eV were 0.8 too high; formation energies were 0.5 eV off for Schottky and Frenkel pairs, nearly all in halides, and a like calculation of neutral oxygen vacancies was 0.8 eV off."}, "notes": ["Where Cr has a partly filled d or f shell, its levels are less sure, since r²SCAN misplaces such a shell.", "The remaining notes are on the crystal's structure and ground state.", "r²SCAN puts Cu's and Ag's filled d levels too high, so such a compound's gap is typically 0.6 to 1.1 eV too narrow, and can close."], "caution": "Some of these results are doubtful; see the notes after them.", "values": {"host_band_gap_eV": 1.06, "stable_charges": [0], "transition_levels": [], "formation_energy_with_fermi_level_at_valence_band_top_eV": {"+1": 1.94, "0": 1.87, "-1": 3.03}, "formation_energy_with_fermi_level_in_mid_gap_eV": 1.87, "growth_for_these_energies": {"favours_the_defect": "most", "chemical_potentials_from_elements_at_0_K_eV": {"Cr": -2.05, "Cu": -0.34}, "in_equilibrium_with": ["solid CuCr₂Se₄ from the Materials Project", "solid CuP₂Se from OQMD", "solid CuCrP₂Se₆ from the Materials Project"]}, "unpaired_electrons": {"0": 5}}, "structure": {"cell": {"a": 7.675, "b": 6.668, "c": 6.377}, "sites": [["Cu", "2a", 0, 0.1539, 0], ["Cu", "4b", 0.2465, 0.3242, 0.4897], ["P", "2a", 0, 0.8275, 0.4989], ["Se", "2a", 0, 0.1453, 0.623], ["Se", "2a", 0, 0.8214, 0.1423], ["Se", "4b", 0.2427, 0.6639, 0.6168]], "relaxed_in": "r²SCAN", "starting_structure": "a measured one from the Crystallography Open Database"}, "ground_state": {"method": "r²SCAN", "program": "our DFT code", "energy_above_hull_meV_per_atom": 0, "magnetic_order": "none"}, "notes_on_the_results": {"notes": ["Charges from +3 to −1 were calculated, in a supercell of 64 atoms whose images lie 12.0 Å apart. There, at one mean-value k-point, away from Γ, VASP relaxed 26 defect structures with PBEsol, and then, with r²SCAN, the best at each charge that the defect held. A relaxation stops, often at its first step in the second functional, once it is predicted to gain under 4 meV more in the first or 8 meV in the second, and that gain is counted. One that runs out of steps may have up to 50 meV left. The size correction (after Kumagai and Oba) uses a static permittivity of 12.3 to 13.1 by axis, from our DFT code's perturbation theory with r²SCAN. That functional gives this crystal a direct gap of only 0.34 eV, so the permittivity is a rough one, from a coarse k-mesh that avoids the points of high symmetry. Of two sites it is on the one that is lowest at a charge of +3, by 0.11 eV in PBEsol. Its other charges were started only there, and on another site its levels may differ.", "Aligned by the mean electrostatic potential, HSE06's valence-band top lies 0.53 eV below r²SCAN's, and its conduction-band bottom 0.20 eV above r²SCAN's, whose gap is 0.34 eV with the supercell's settings. Unless it is said below, a deep level stays put while those edges move, so its depth changes by that edge's shift.", "The defect is neutral at every Fermi level, with no level in the gap. No positive state was found to be stable in the gap (though the crossing (+1/0) lies only 0.06 eV inside the valence band). No negative state was found to be stable in the gap (though the crossing (0/−1) lies only 0.09 eV inside the conduction band).", "At a charge of 0, with five unpaired electrons and 90% of the atoms' spin on one Cr, it has 4 Se at 2.52 to 2.55 Å, where Cu had 4 Se at 2.40 to 2.44 Å.", "With the Fermi level at the valence-band top, the formation energy is 2.95 eV at a charge of +2. By these runs that charge is never stable, and in a larger cell the defect may not keep it.", "At a charge of +1, where it isn't stable, the last carriers may be the band's own, which only so small a cell holds near the defect. Only the nearest neighbours are listed, so longer bonds may be left out."]}, "run_times": {"this_property": ["Our DFT code, r²SCAN single point (16 atoms, 36 k-points): 10 s on 4 vCPUs (AMD EPYC).", "Our DFT code, HSE06 single point with band energies (16 atoms, 54 k-points, bands at 3 k-points): 4.8 min on 16 vCPUs (AMD EPYC).", "Our DFT code, r²SCAN single point with band energies (16 atoms, 64 k-points, bands at 4 k-points): 28 s on 4 vCPUs (AMD EPYC).", "Our DFT code, r²SCAN DFPT permittivity and Born charges with their ground state (16 atoms, 36 k-points): 5.7 min on 16 vCPUs (AMD EPYC).", "Our DFT code, r²SCAN DFPT Γ-point phonons with their ground state (16 atoms, 36 k-points): 51 min on 16 vCPUs (AMD EPYC).", "pydefect, finite-size charge corrections, 27 runs: 2 to 4 s each on 4 vCPUs (AMD EPYC), summing to 67 s.", "Its runs, timed or not, include those on the perfect crystal, and any on an element, but not those behind its hull of competing phases."]}}